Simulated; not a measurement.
{"formula": "C9H12O8Zn", "space_group": "P-1", "property": "refractive index and optical absorption", "method": {"name": "r²SCAN+rVV10 by independent particles, moved to HSE06's gap, without excitons, local fields, phonons or spin–orbit coupling", "program": "dft", "known_error": "In our tests on 54 crystals with direct gaps over 1.2 eV, it missed the refractive index measured below the gap by 3% on average, while Abbe numbers were about a quarter too high, and absorption near the edge was often only half the measured."}, "notes": ["Local fields would lower the index and the absorption most for light polarised perpendicular to its chains.", "The onsets share the error of HSE06's gap. In our tests on 150 semiconductors to which it gave 1 to 4 eV, HSE06 missed the measured gap by 0.3 eV on average, and was up to about 1 eV too narrow in ionic ones.", "Coordinates of k are in the reciprocal axes of the conventional cell.", "The remaining notes are on the crystal's structure and ground state.", "The gap in r²SCAN+rVV10 is typically 20 to 30% too narrow, by our tests."], "values": {"refractive_index_at_long_wavelengths": 1.7, "electronic_permittivity": 2.9, "refractive_index_at_589_nm": 1.75, "refractive_index_at_589_nm_by_polarisation": {"at 34° from a": 1.5, "at 25° from c": 1.85, "at 52° from b": 1.86}, "birefringence_at_long_wavelengths": 0.318, "birefringence_at_589_nm": 0.359, "abbe_number": 22, "onset_of_direct_absorption_at_1_per_μm_eV": 4.09, "onset_above_band_gap_eV": 0.48, "onset_of_direct_absorption_at_10_per_μm_eV": 4.16, "direct_absorption_at_589_nm_per_μm": 0, "efficiency_of_an_ideal_solar_cell_0.5_μm_thick_by_direct_absorption_percent": 0.3}, "structure": {"cell": {"a": 7.483, "b": 8.412, "c": 9.613, "alpha": 112.22, "beta": 91.31, "gamma": 102.51}, "sites": [["Zn", "2i", 0.0944, 0.3952, 0.1149], ["H", "2i", 0.1284, 0.3673, 0.5445], ["H", "2i", 0.1784, 0.9045, 0.0086], ["H", "2i", 0.1715, 0.6925, 0.6141], ["H", "2i", 0.2321, 0.0051, 0.7324], ["H", "2i", 0.2625, 0.7446, 0.917], ["H", "2i", 0.3121, 0.9121, 0.2681], ["H", "2i", 0.3578, 0.5959, 0.5421], ["H", "2i", 0.3737, 0.6605, 0.2797], ["H", "2i", 0.404, 0.8128, 0.6884], ["H", "2i", 0.4507, 0.5116, 0.1579], ["H", "2i", 0.4327, 0.237, 0.0735], ["H", "2i", 0.454, 0.6739, 0.0272], ["C", "2i", 0.12, 0.306, 0.7981], ["C", "2i", 0.1752, 0.2504, 0.5321], ["C", "2i", 0.1802, 0.1984, 0.6525], ["C", "2i", 0.2214, 0.2056, 0.2651], ["C", "2i", 0.2259, 0.1485, 0.3942], ["C", "2i", 0.2334, 0.0439, 0.637], ["C", "2i", 0.2762, -0.0069, 0.3764], ["C", "2i", 0.278, 0.9399, 0.4973], ["C", "2i", 0.3132, 0.7185, 0.587], ["O", "2i", 0.0222, 0.4081, 0.7931], ["O", "2i", 0.1506, 0.7895, 0.9222], ["O", "2i", 0.1754, 0.35, 0.2911], ["O", "2i", 0.1704, 0.2846, 0.9149], ["O", "2i", 0.2648, 0.1129, 0.1397], ["O", "2i", 0.3244, 0.7839, 0.4692], ["O", "2i", 0.3692, 0.5929, 0.1711], ["O", "2i", 0.4568, 0.6736, 0.9253]], "relaxed_in": "r²SCAN+rVV10", "starting_structure": "a measured one from the Crystallography Open Database"}, "ground_state": {"method": "r²SCAN+rVV10", "program": "dft", "energy_above_hull_meV_per_atom": 140, "magnetic_order": "none"}, "notes_on_the_results": {"notes": ["Every transition is moved up by 0.77 eV, which makes the least direct gap 3.64 eV, as in HSE06. The band gap in HSE06 is 3.61 eV, and without phonons nothing is absorbed between the two.", "The transition across r²SCAN+rVV10's least direct gap, at the zone-boundary point k = (0.5, 0, −0.5), is forbidden or nearly so: its Kane energy 2|p|²/m is under 0.01 eV. The first transition at that point whose mean Kane energy is 1 eV or more lies 1.55 eV higher.", "Direct absorption that is under 1 per μm, but can still matter in a thick piece, begins at the least direct gap of 3.64 eV.", "Some polarisation reaches 1 per μm at 3.71 eV, and each has done so by 4.55 eV. But they don't all reach it at once until 5.53 eV.", "Up to 11 eV, the mean ε₂, smoothed, has 6 peaks, of which the lowest in energy and the most prominent are 1.8 at 4.3 eV, 2.2 at 5.0 eV, 2.7 at 5.7 eV and 1.4 at 9.4 eV."]}, "run_times": {"this_property": ["HSE06 single point with band energies (60 atoms, 18 k-points, bands at 6 k-points): 31 s on 32 vCPUs (AMD EPYC).", "r²SCAN+rVV10 single point with independent-particle optics, 2 runs (60 atoms, 36 k-points): 28 s (1 k-point for the optics, 82 empty bands) and 7.6 min (137 empty bands) on 16 vCPUs (AMD EPYC).", "Together these used 2.4 vCPU-hours."]}}